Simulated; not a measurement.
{"formula": "RaAg2SnSe4", "space_group": "I222", "property": "relaxed structure and formation energy", "method": {"name": "r²SCAN+rVV10", "program": "dft", "known_error": "On compounds with a large volume per atom in our tests, it missed measured formation enthalpies by 0.06 eV per atom and volumes by 1.7% on average."}, "notes": ["A learned potential took the relaxation's first steps, and DFT finished it. No distortion of lower symmetry was looked for, except any that an order of spins or orbitals brings, so the crystal may be unstable against one.", "The values with spin–orbit coupling rest on a further run, with no atom moved. All the others leave it out.", "The hull is built from a list of measured and predicted phases of these elements, in the same method. Most of those were relaxed by a learned potential and then loosely by DFT, which in a few left the potential's cell as it was.", "In our tests the cohesive energies of 22 transition metals missed by 0.4 eV per atom on average, and a compound carries its elements' errors in proportion.", "Our list of phases has no other structure of this formula, so none was compared.", "Nearly all the compounds of Ra from which the hull is built are copies of like elements' compounds, so a missing competing phase is likelier than usual.", "Radium has no stable isotope, so this crystal is radioactive.", "r²SCAN+rVV10 puts Cu's and Ag's filled d levels too high, so such a compound's gap is typically 0.6 to 1.1 eV too narrow, and can close."], "caution": "Some of these results are doubtful; see the notes after them.", "structure": {"cell": {"a": 7.107, "b": 7.594, "c": 8.534}, "sites": [["Ag", "4i", 0, 0, 0.3239], ["Ra", "2b", 0.5, 0, 0], ["Sn", "2d", 0, 0.5, 0], ["Se", "8k", 0.2052, 0.3058, 0.1713]], "relaxed_in": "r²SCAN+rVV10", "before_relaxation": {"source": "a calculated one, made by putting other elements into a structure from the Materials Project or the Crystallography Open Database, with its cell estimated from like compounds, by learned potentials and a fit to DFT's volumes", "space_group": "I222", "cell": {"a": 7.171, "b": 7.687, "c": 8.717}, "sites": [["Ag", "4i", 0, 0, 0.3126], ["Ra", "2b", 0.5, 0, 0], ["Sn", "2d", 0, 0.5, 0], ["Se", "8k", 0.2043, 0.3099, 0.1712]]}}, "values": {"formation_energy_eV_per_atom": -0.845, "energy_above_hull_meV_per_atom": 0, "cohesive_energy_eV_per_atom": 3.63, "band_gap_eV": 0.51, "gap_is_direct": false, "least_direct_gap_eV": 0.75, "density_g_per_cm3": 6.32, "volume_Å3_per_atom": 28.79, "magnetic_order": "none", "formation_energy_with_spin_orbit_eV_per_atom": -0.841, "band_gap_with_spin_orbit_eV": 0.51, "least_direct_gap_with_spin_orbit_eV": 0.75, "dimensions_of_bonding": 3, "is_polar": false, "nearest_neighbours_Å": {"Sn–Se": 2.54, "Ag–Se": 2.56, "Ra–Se": 3.45}, "neighbours": {"Ag": "4 Se (2 at 2.56 and 2 at 3.04 Å, the nearest two 178° apart) and 1 Ag at 3.01 Å [AgSe₄, with angles of 88, 93, 129 and 178°]", "Ra": "8 Se (4 at 3.45 and 4 at 3.49 Å) [RaSe₈ triangular dodecahedron]", "Sn": "4 Se at 2.54 Å [SnSe₄ tetrahedron]", "Se": "1 Sn at 2.54 Å, 2 Ag at 2.56 and 3.04 Å and 2 Ra at 3.45 and 3.49 Å"}, "shortest_distances_of_other_pairs_Å": {"Ag–Sn": 3.86}, "lowest_mixture_of_other_formulas": [{"formula": "Ag8SnSe6", "space_group": "Pmn2_1", "share_of_atoms": 0.469, "formation_energy_eV_per_atom": -0.191, "structure_is_from": "the Materials Project"}, {"formula": "Ra2SnSe4", "space_group": "P2_1/c", "share_of_atoms": 0.438, "formation_energy_eV_per_atom": -1.568, "structure_is_by_analogy": true}, {"formula": "SnSe2", "space_group": "P-3m1", "share_of_atoms": 0.094, "formation_energy_eV_per_atom": -0.443, "structure_is_from": "the Materials Project"}], "energy_above_that_mixture_meV_per_atom": -28}, "notes_on_the_results": {"notes": ["With a gap as narrow as this crystal's, r²SCAN+rVV10 can put the wrong valley lowest, as it does in Ge.", "Through its 4 Se, Ag shares edges with 4 Ra, and corners with 4 Ag (Ag–Se–Ag 146°) and 4 Sn. Through its 8 Se, Ra shares edges with 8 Ag and 2 Sn, and corners with 8 Ra and 4 Sn. Through its 4 Se, Sn shares edges with 2 Ra, and corners with 8 Ag and 4 Ra.", "The formation energy is relative to fcc Ag, bcc Ra, grey Sn and trigonal Se.", "The relaxed crystal is itself among the listed phases, one built by analogy with a form of BaAg₂SnSe₄.", "No moments survive from a start with parallel spins.", "The band gap is indirect, from the zone-boundary point k = (0, 0, 1) to Γ. The least direct gap lies at the zone-boundary point k = (0, 0, 1). Here k is in the reciprocal axes of the conventional cell."]}, "run_times": {"relaxation_and_ground_state": ["r²SCAN+rVV10 single point, 4 runs (8 atoms): from 46 s (4×4×4 k-mesh) to 1.7 min (45 k-points, spin-polarised) on 4 vCPUs (Intel Xeon), summing to 4.8 min.", "r²SCAN+rVV10 relaxation (8 atoms, 96 k-points, 7 steps): 69 s on 16 vCPUs (Intel Xeon).", "r²SCAN+rVV10 single point with band energies (8 atoms, 108 k-points, bands at 107 k-points): 47 s on 16 vCPUs (Intel Xeon).", "r²SCAN+rVV10 single point with band energies (8 atoms, 108 k-points, bands at 8 k-points): 50 s on 4 vCPUs (Intel Xeon).", "r²SCAN+rVV10+SOC single point with band energies (8 atoms, 4×4×4 k-mesh, bands at 10 k-points): 56 s on 16 vCPUs (Intel Xeon).", "Together these used 68 vCPU-minutes."]}}